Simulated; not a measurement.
{"formula": "CaIrIn2Al2", "space_group": "Pmma", "property": "relaxed structure and formation energy", "method": {"name": "r²SCAN", "program": "dft", "known_error": "On alloys and other crystals with few anions or none in our tests, it missed measured formation enthalpies by 0.05 eV per atom and volumes by 1.5% on average. Its competing phases and elements may have used any of our builds. Put on one zero, their energies agreed within 0.13 meV per atom in nine of ten, but about one magnetic run in fifty ended in another state."}, "notes": ["A learned potential took the relaxation's first steps, and DFT finished it. No distortion of lower symmetry was looked for, except any that an order of spins or orbitals brings, so the crystal may be unstable against one.", "The values with spin–orbit coupling rest on a further run, with no atom moved. All the others leave it out.", "The hull is built from a list of measured and predicted phases of these elements, in the same method. Most of those were relaxed by a learned potential and then loosely by DFT, which in a few left the potential's cell as it was.", "In our tests the cohesive energies of 22 transition metals missed by 0.4 eV per atom on average, and a compound carries its elements' errors in proportion.", "The states at the Fermi level are averaged over about 0.1 eV.", "A label such as Al1 counts that element's sites, in the structure's order.", "The formation energy is relative to fcc Ca, fcc Ir, tetragonal In and fcc Al.", "Our list of phases has no other structure of this formula, so none was compared."], "values": {"formation_energy_eV_per_atom": -0.622, "energy_above_hull_meV_per_atom": 115, "cohesive_energy_eV_per_atom": 4.15, "band_gap_eV": 0.0, "states_at_fermi_level_per_eV_per_atom": 0.2, "unenhanced_sommerfeld_coefficient_mJ_per_K2_per_mol_of_atoms": 0.47, "density_g_per_cm3": 6.92, "volume_Å3_per_atom": 20.63, "magnetic_order": "none", "formation_energy_with_spin_orbit_eV_per_atom": -0.616, "band_gap_with_spin_orbit_eV": 0.0, "states_at_fermi_level_with_spin_orbit_per_eV_per_atom": 0.21, "dimensions_of_bonding": 3, "is_polar": false, "nearest_neighbours_Å": {"Ir–Al": 2.39, "Ir–In": 2.83, "Ca–Ir": 3.17}, "neighbours": {"Ca": "1 Ir at 3.17 Å, 4 Al (2 at 3.24 and 2 at 3.51 Å) and 8 In (4 at 3.32 and 4 at 3.44 Å)", "Ir": "4 Al (2 at 2.39 and 2 at 2.56 Å), 4 In at 2.83 Å and 1 Ca at 3.17 Å", "In": "2 Ir at 2.83 Å, 2 In at 2.98 and 3.33 Å, 4 Al (1 at 2.99, 2 at 3.02 and 1 at 3.09 Å) and 4 Ca (2 at 3.32 and 2 at 3.44 Å)", "Al1": "2 Ir at 2.39 Å (180° apart), 4 Al at 2.96 Å, 4 In at 3.02 Å and 2 Ca at 3.51 Å [distorted cuboctahedron]", "Al2": "2 Ir at 2.56 Å (108° apart), 4 Al at 2.96 Å, 4 In (2 at 2.99 and 2 at 3.09 Å) and 2 Ca at 3.24 Å [distorted cuboctahedron]"}, "lowest_mixture_of_other_formulas": [{"formula": "IrAl2", "space_group": "Cmcm", "share_of_atoms": 0.5, "formation_energy_eV_per_atom": -0.881, "structure_is_by_analogy": true}, {"formula": "CaIn2", "space_group": "P6_3/mmc", "share_of_atoms": 0.5, "formation_energy_eV_per_atom": -0.594, "structure_is_from": "the Materials Project"}], "energy_above_that_mixture_meV_per_atom": 115}, "structure": {"cell": {"a": 8.327, "b": 4.146, "c": 7.17}, "sites": [["Ca", "2e", 0.25, 0, 0.3947], ["Ir", "2e", 0.25, 0, 0.8368], ["In", "4j", 0.0501, 0.5, 0.6997], ["Al", "2a", 0, 0, 0], ["Al", "2f", 0.25, 0.5, 0.0469]], "relaxed_in": "r²SCAN", "before_relaxation": {"source": "a calculated one from the Open Quantum Materials Database", "space_group": "Pmma", "cell": {"a": 8.405, "b": 4.145, "c": 7.234}, "sites": [["Ca", "2e", 0.25, 0, 0.3937], ["Ir", "2e", 0.25, 0, 0.8375], ["In", "4j", 0.05, 0.5, 0.6986], ["Al", "2a", 0, 0, 0], ["Al", "2f", 0.25, 0.5, 0.0492]]}}, "notes_on_the_results": {"notes": ["No moments survive from a start with parallel spins."]}, "run_times": {"relaxation_and_ground_state": ["The learned potential PET-MAD, first guess at the structure, which DFT may not use (12 atoms): 9 s on 4 vCPUs (AMD EPYC).", "r²SCAN single point, 3 runs (12 atoms): from 14 s (144 k-points, light settings) to 29 s (144 k-points, spin-polarised, light settings) on 4 vCPUs (Intel Xeon), summing to 68 s.", "r²SCAN single point (12 atoms, 360 k-points): 6 s on 16 vCPUs (AMD EPYC).", "r²SCAN relaxation, 2 runs (12 atoms): 11 s (168 k-points, 5 steps) and 21 s (360 k-points, 4 steps) on 16 vCPUs (Intel Xeon).", "r²SCAN single point with band energies (12 atoms, 168 k-points, bands at 186 k-points): 9 s on 16 vCPUs (Intel Xeon).", "r²SCAN single point with density of states (12 atoms, 72 k-points, 576-point k-mesh for the density of states): 12 s on 16 vCPUs (Intel Xeon).", "r²SCAN+SOC single point with density of states (12 atoms, 72 k-points, 576-point k-mesh for the density of states): 37 s on 16 vCPUs (Intel Xeon).", "Together these used 31 vCPU-minutes."]}}